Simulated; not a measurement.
{"formula": "CH3CoNa3O7P2", "space_group": "P2_1/m", "property": "magnetic ordering temperature, exchange couplings and magnons", "method": {"name": "r²SCAN+rVV10 fit to collinear orders' energies, with a classical Monte Carlo", "program": "The DFT code and UppASD 6.0.2", "known_error": "On insulators in our tests, it came within a quarter of the measured ordering temperature for 8 of 17, and was mostly too high."}, "notes": ["These values belong to the calculated collinear order, which may well not be the real one, and another order would have others.", "The couplings are from the energies of collinear orders, with the relaxed crystal held. 13 runs were made, in cells of up to 68 atoms. The k-meshes have 18 to 36 points.", "The Curie–Weiss temperature is much rougher than an ordering temperature, and can have the wrong sign where couplings compete.", "A coupling's neighbours are the number of such pairs that an atom of its first site has, on average.", "With the same couplings, quantum spins S would have mean-field and Curie–Weiss temperatures (S + 1)/S times as large as these classical ones.", "The remaining notes are on the crystal's structure and ground state.", "Without a U, the gap in r²SCAN+rVV10 of a compound with moments on an open d shell can be several times too narrow.", "r²SCAN+rVV10 can choose the wrong magnetic order, or give one to a crystal that really has none."], "caution": "Some of these results are doubtful; see the notes after them.", "values": {"neel_temperature_K": null, "mean_field_temperature_K": 110, "curie_weiss_temperature_K": -108, "model_keeps_the_order": true, "magnon_bandwidth_meV": 19, "fastest_magnon_speed_km_per_s": 11, "mean_spins_with_what_they_induce_μB": {"Co": 3.0}, "chief_couplings": [{"pair": "Co–Co", "distance_Å": 3.65, "neighbours": 2, "spins": "opposed", "J_meV": -14.1}, {"pair": "Co–Co", "distance_Å": 7.29, "neighbours": 2, "spins": "parallel", "J_meV": 0.16}]}, "structure": {"cell": {"a": 7.588, "b": 7.291, "c": 7.862, "beta": 117.97}, "sites": [["Na", "2e", 0.382, 0.25, 0.2731], ["Na", "4f", 0.2005, 0.002, 0.4731], ["Co", "2a", 0, 0, 0], ["H", "2e", 0.121, 0.25, 0.8796], ["H", "4f", 0.4738, 0.13, 0.9545], ["C", "2e", 0.5645, 0.25, 0.9637], ["P", "2e", 0.6032, 0.25, 0.7536], ["P", "2e", 0.7851, 0.25, 0.1979], ["O", "2e", 0.1035, 0.25, -0.0066], ["O", "2e", 0.3977, 0.25, 0.5763], ["O", "2e", 0.7068, 0.25, 0.3456], ["O", "4f", 0.095, 0.5748, 0.7827], ["O", "4f", 0.2826, 0.5733, 0.2381]], "relaxed_in": "r²SCAN+rVV10", "starting_structure": "a measured one from the Crystallography Open Database"}, "ground_state": {"method": "r²SCAN+rVV10", "program": "dft", "energy_above_hull_meV_per_atom": 74, "magnetic_order": "antiferromagnetic"}, "notes_on_the_results": {"notes": ["They are fitted to E = −Σ J e·e over pairs of unit vectors, so a positive J favours parallel spins. There are 4 couplings, out to 7.9 Å, which take in those of longer bonds. Of the couplings, 2 are too small to tell from none, and taken as none. The fit misses the energies by 0.00 meV per spin, where those energies span 28 meV per spin.", "All of one atom's couplings add up to: Co +28.5 meV. In such a sum each counts as positive where it favours this order. In the model, parallel spins lie 28 meV per spin above this order, with the structure held.", "In the model this order is stable against every small turn, so no spiral, canting or other order lies lower.", "In a classical Monte Carlo (UppASD) it orders at 3.3 K, against 110 K in mean field. Its couplings of over a twentieth of the strongest join the spins only into chains. The Monte Carlo's figure then rests on what little holds the order together, and on the shape of the sample that was simulated, so it isn't given as a value. Whether and where the real crystal orders would also depend on quantum fluctuations and on the anisotropy, which is left out.", "The magnons are from linear spin-wave theory without anisotropy. The long waves' speed in the slowest direction couldn't be settled."]}, "run_times": {"this_property": ["r²SCAN+rVV10 single point, 13 runs (spin-polarised): from 12 s (34 atoms, 36 k-points) to 43 s (68 atoms, 18 k-points) on 16 vCPUs (AMD EPYC), summing to 6.8 min.", "UppASD, classical Heisenberg Monte Carlo temperature scan with the model's ground state and spin waves (2 spins and 4 couplings per cell, supercells of some thousands of spins): 21 s on 16 vCPUs (Intel Xeon).", "Together these used 1.9 vCPU-hours."]}}